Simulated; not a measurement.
{"formula": "Zr5Te", "space_group": "C2/m", "property": "optical response and colour of a metal", "method": {"name": "r²SCAN", "program": "dft", "known_error": "In our tests on 21 metals, its reflectance near 633 nm missed the measured one by 4 percentage points in the median, but by 19 to 28 in copper, TiN and AuAl₂, and in an earlier test by 38 in VN."}, "notes": ["The spectrum is that of independent particles, without local fields or spin–orbit coupling. The free electrons' damping isn't calculated, but taken as 0.1 eV. The transitions between bands are smeared by 0.1 eV, and their lifetimes, which would smooth peaks and dips, are left out.", "A reflectance is a flat surface's at normal incidence, and the colour is that of its mirror reflection in daylight. They and ε are means over polarisations. The film is free-standing and has that mean ε, and the sunlight is AM1.5G. The sphere is far smaller than the wavelength, and a value for a range is a mean over photon energy.", "The lowest plasmon is taken as the first energy at which ε₁ rises through zero with an ε₂ under 2, or under 5 if that zero is sharp. The strongest peak of energy loss can lie far higher. Over 8 eV ε₁ often grazes zero, so the plasmon can be many eV wide, and another zero could have counted. Its energy hasn't been tested against measurement."], "structure": {"cell": {"a": 11.719, "b": 3.752, "c": 6.521, "beta": 106.7}, "sites": [["Zr", "2a", 0, 0, 0], ["Zr", "4i", 0.3305, 0, 0.1665], ["Zr", "4i", 0.3384, 0, 0.6739], ["Te", "2c", 0, 0, 0.5]], "relaxed_in": "r²SCAN", "starting_structure": "a calculated one from the Alexandria database"}, "values": {"unscreened_plasma_energy_of_free_electrons_eV": 3.4, "least_unscreened_plasma_energy_over_polarisations_eV": 3.0, "polarisation_of_plasmon_and_onset": "in the direction in which the crystal conducts best", "lowest_plasmon_eV": 17.46, "interband_onset_eV": null, "reflectance_percent": {"450 nm": 52, "550 nm": 56, "633 nm": 60, "650 nm": 60}, "permittivity_at_633_nm": {"ε1": -3.9, "ε2": 24}, "interband_ε2": {"0.5 eV": 62, "0.75 eV": 53, "1 eV": 46, "1.25 eV": 35, "1.5 eV": 31, "2 eV": 23, "3 eV": 14, "5 eV": 8.9}, "plasmonic_quality_−ε1/ε2_at_633_nm": 0.16, "colour_CIELAB": {"L*": 80, "a*": 1, "b*": 4, "C*": 5}, "sunlight_absorbed_by_an_opaque_piece_percent": 40, "daylight_through_a_10_nm_film_percent": 22, "width_of_hyperbolic_range_eV": 0.0, "absorption_of_a_small_sphere_in_water_um2_per_um3": {"400 to 700 nm": 15, "700 to 1350 nm": 4.4}, "mean_interband_ε2_from_800_to_2500_nm": 44}, "ground_state": {"method": "r²SCAN", "program": "dft", "energy_above_hull_meV_per_atom": 132, "magnetic_order": "none"}, "notes_on_the_results": {"notes": ["The free electrons' plasma energy is 3.40 eV (3.6 along b, 3.6 nearly perpendicular to the ab plane and 3.0 at 10° from a). The plasmon is given for light polarised in the direction in which the crystal conducts best. That polarisation's ε₁ first rises through zero at 0.88 eV, but with an ε₂ of 39 that is too damped to count as a plasmon. The lowest zero that is sharp, or has little loss, is the plasmon at 17.46 eV.", "For light polarised in the direction in which the crystal conducts best, the ε₂ of the transitions between bands is already over 1 at 0.3 eV, the lowest energy that is looked at, so no onset is given. A clear window, in which it stays under 1 just above the plasmon, is looked for only where the plasmon lies under 5 eV.", "At 633 nm, depending on the polarisation, the reflectance runs from 57 to 65%, a contrast of 8 points.", "The absorption of a small sphere of it in water has no strong, clear peak between 0.5 and 5 eV, but rises to 60 μm² per μm³ by 5 eV. The sphere's plasmon needs ε₁ near −3.5 and a small ε₂.", "From 2.39 eV to 4.39 eV, ε₁ is negative for one polarisation and positive for another, and that is the widest of several such stretches. But to count as hyperbolic it has to be larger in size than ε₂ in both, and no such range is 0.05 eV wide. Within that stretch it comes nearest at 4.28 eV, where ε is −2.8 + 11i at 36° from c and 1.2 + 13i along b."]}, "run_times": {"this_property": ["r²SCAN single point with independent-particle optics (6 atoms, 525 k-points, 65 empty bands): 9.9 min on 4 vCPUs (AMD EPYC)."]}}